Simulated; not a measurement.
{"formula": "Zr3N4", "space_group": "Fd-3m", "property": "phonon spectrum", "method": {"name": "harmonic phonons by finite displacements in r²SCAN", "program": "The DFT code for the forces and phonopy 4.13 for the interpolation, with our own scripts for the force constants and sums", "known_error": "In our tests of r²SCAN on insulators without moments, the highest optical frequency at Γ, without any longitudinal shift, was typically 1.3% from the measured one (91 crystals) and the entropy at 298 K 1.2% (62), with nine in ten within about 6 and 4%, but one soft polar mode was 30% too low."}, "notes": ["The force constants are from frozen waves at 3 distinct wavevectors, on a superlattice that is at least 12 Å across.", "The LO–TO splitting is from Born charges and ε∞ found by perturbation theory with r²SCAN.", "The sums over the modes are given whether or not the crystal survives to each temperature, and leave out anharmonicity and thermal expansion.", "An instability between the calculated wavevectors could be missed, as could a weak one to a uniform strain.", "The Debye temperature is that of a Debye spectrum with the same mean frequency, and can lie far from the usual one, which rests on the sound waves.", "The dispersion's lines are in the reciprocal axes of the conventional cell, and run from Γ up to the wave that doubles the primitive cell. A point with * is interpolated, which is least sure for the lowest branches, and can make a real mode imaginary. At ζ = 0 the longitudinal modes have their shift for that direction."], "caution": "The crystal's structure or ground state is in some doubt; see the notes after the results.", "values": {"has_imaginary_modes": false, "highest_frequency_cm-1": 785, "optical_frequencies_at_gamma_cm-1": [78, 78, 78, 141, 141, 141, 179, 179, 197, 197, 197, 220, 220, 220, 324, 324, 324, 349, 349, 349, 397, 411, 411, 411, 429, 429, 469, 469, 469, 510, 510, 520, 520, 520, 631, 631, 631, 714, 785], "frequencies_at_zone_boundary_cm-1": {"L": [77, 78, 78, 124, 124, 147, 147, 167, 180, 180, 210, 221, 221, 229, 253, 253, 266, 277, 277, 330, 331, 392, 392, 404, 404, 416, 416, 416, 455, 478, 478, 511, 511, 513, 513, 533, 621, 621, 638, 711, 745, 747], "X": [84, 84, 133, 133, 140, 140, 170, 170, 181, 181, 219, 219, 219, 219, 254, 254, 264, 264, 306, 306, 394, 394, 397, 397, 410, 410, 441, 441, 457, 457, 475, 475, 501, 501, 528, 528, 613, 613, 705, 705, 724, 724]}, "dispersion_cm-1": {"(ζ, 0, 0)": {"ζ = 0": [0, 0, 0, 78, 78, 78, 141, 141, 179, 179, 183, 197, 197, 197, 220, 220, 307, 324, 324, 349, 349, 349, 370, 397, 411, 411, 411, 429, 429, 469, 469, 510, 510, 520, 520, 520, 631, 631, 631, 711, 714, 785], "ζ = 1/2*": [73, 73, 98, 98, 103, 132, 165, 166, 172, 172, 187, 187, 192, 221, 250, 250, 299, 299, 302, 355, 355, 357, 379, 411, 411, 413, 416, 428, 428, 473, 473, 476, 497, 523, 523, 534, 625, 625, 658, 713, 714, 769], "ζ = 1": [84, 84, 133, 133, 140, 140, 170, 170, 181, 181, 219, 219, 219, 219, 254, 254, 264, 264, 306, 306, 394, 394, 397, 397, 410, 410, 441, 441, 457, 457, 475, 475, 501, 501, 528, 528, 613, 613, 705, 705, 724, 724]}, "(ζ, ζ, 0)": {"ζ = 0": [0, 0, 0, 78, 78, 78, 141, 141, 179, 179, 183, 197, 197, 197, 220, 220, 307, 324, 324, 349, 349, 349, 370, 397, 411, 411, 411, 429, 429, 469, 469, 510, 510, 520, 520, 520, 631, 631, 631, 711, 714, 785], "ζ = 1/2*": [70, 97, 110, 110, 119, 150, 154, 166, 174, 175, 200, 201, 223, 233, 257, 274, 279, 289, 305, 331, 348, 351, 374, 390, 414, 417, 421, 429, 461, 473, 480, 485, 506, 517, 521, 532, 609, 622, 668, 717, 717, 755], "ζ = 1": [84, 84, 133, 133, 140, 140, 170, 170, 181, 181, 219, 219, 219, 219, 254, 254, 264, 264, 306, 306, 394, 394, 397, 397, 410, 410, 441, 441, 457, 457, 475, 475, 501, 501, 528, 528, 613, 613, 705, 705, 724, 724]}, "(ζ, ζ, ζ)": {"ζ = 0": [0, 0, 0, 78, 78, 78, 141, 141, 179, 179, 183, 197, 197, 197, 220, 220, 307, 324, 324, 349, 349, 349, 370, 397, 411, 411, 411, 429, 429, 469, 469, 510, 510, 520, 520, 520, 631, 631, 631, 711, 714, 785], "ζ = 1/4*": [55, 55, 77, 102, 102, 125, 161, 161, 164, 164, 184, 205, 206, 206, 239, 239, 304, 305, 305, 340, 363, 363, 364, 405, 411, 411, 414, 423, 423, 484, 484, 492, 492, 526, 526, 531, 627, 627, 637, 710, 721, 774], "ζ = 1/2": [77, 78, 78, 124, 124, 147, 147, 167, 180, 180, 210, 221, 221, 229, 253, 253, 266, 277, 277, 330, 331, 392, 392, 404, 404, 416, 416, 416, 455, 478, 478, 511, 511, 513, 513, 533, 621, 621, 638, 711, 745, 747]}}, "density_of_states": {"bin_width_cm-1": 40, "percent_of_modes": [0, 2, 7, 7, 9, 8, 6, 6, 5, 5, 11, 6, 8, 5, 0, 5, 2, 4, 3, 1]}, "mean_frequency_cm-1": 360, "mean_frequency_by_element_cm-1": {"Zr": 202, "N": 478}, "debye_temperature_of_the_mean_frequency_K": 690, "widest_gap_cm-1": 74, "branch_groups": [{"branches": 36, "range_cm-1": [0, 534], "kinetic_energy_percent": {"N": 51, "Zr": 49}}, {"branches": 6, "range_cm-1": [608, 785], "kinetic_energy_percent": {"N": 96}}], "zero_point_energy_meV_per_atom": 66.9, "vibrational_free_energy_meV_per_atom": {"50 K": 67, "100 K": 66, "200 K": 57, "298 K": 42, "600 K": -42, "1000 K": -209}, "vibrational_entropy_J_per_K_mol_atoms": {"50 K": 1.0, "100 K": 4.2, "200 K": 11.8, "298 K": 18.7, "600 K": 33.6, "1000 K": 45.8}, "isochoric_heat_capacity_J_per_K_mol_atoms": {"50 K": 2.5, "100 K": 7.3, "200 K": 15.0, "298 K": 19.1, "600 K": 23.1, "1000 K": 24.3}, "isochoric_specific_heat_at_298_K_J_per_g_K": 0.404, "mean_on_site_force_constant_N_per_m": {"Zr": 276, "N": 205}, "rms_displacement_along_one_axis_at_298_K_Å": {"Zr": 0.063, "N": 0.068}, "rms_displacement_along_one_axis_at_0_K_Å": {"Zr": 0.034, "N": 0.053}}, "structure": {"origin_choice": 2, "cell": {"a": 9.138}, "sites": [["Zr", "8a", 0.125, 0.125, 0.125], ["Zr", "16d", 0.5, 0.5, 0.5], ["N", "32e", 0.2579, 0.2579, 0.2579]], "relaxed_in": "r²SCAN", "starting_structure": "a calculated one from the Materials Project"}, "ground_state": {"method": "r²SCAN", "program": "dft", "energy_above_hull_meV_per_atom": 43, "magnetic_order": "none"}, "notes_on_the_results": {"notes": ["The optical frequencies at Γ are without the shift of the longitudinal modes, which takes none above the highest.", "The zone's boundary is listed only where a wave doubles the cell. The softest mode there has 99% of its kinetic energy on Zr, and moves the atoms mostly across the wavevector. Zr moves furthest.", "The remaining notes are on the crystal's structure and ground state.", "The crystal lies 43 meV per atom above another structure of this formula, one from the Materials Project in space group Pnma.", "At its size, the gap in r²SCAN is typically 20 to 40% too narrow, by our tests, and can be under half the real one."]}, "run_times": {"this_property": ["r²SCAN single point (14 atoms, 8×8×8 k-mesh): 12 s on 4 vCPUs (AMD EPYC).", "r²SCAN single point, 14 runs: from 26 s (14 atoms, 8×8×8 k-mesh) to 68 s (28 atoms, 256 k-points) on 16 vCPUs (AMD EPYC), summing to 12 min.", "r²SCAN DFPT permittivity and Born charges with their ground state (14 atoms, 5×5×5 k-mesh, further k-points of its own for the field's response): 14 s on 16 vCPUs (AMD EPYC).", "phonopy, phonon spectrum and thermal properties from given force constants (14 atoms): 3 s on 4 vCPUs (AMD EPYC).", "phonopy, phonon density of states from given force constants (14 atoms): 2 s on 4 vCPUs (AMD EPYC).", "phonopy, phonon dispersion from given force constants (14 atoms): 2 s on 4 vCPUs (AMD EPYC).", "Together these used 3.2 vCPU-hours."]}}